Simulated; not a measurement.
{"formula": "Ba2AgZrTe5", "space_group": "Cmc2_1", "property": "electric field gradients and quadrupole couplings", "method": {"name": "r²SCAN+rVV10", "program": "dft", "known_error": "In our tests on 74 crystals, 83 quadrupole couplings of various elements lay typically 10% from the measured ones, and within 25% four times in five, though small ones can be far off."}, "notes": ["The gradients are for atoms at rest. Vzz is the tensor's principal value of largest size. A coupling is the size of eQVzz/h, for the isotope's tabulated quadrupole moment Q (Stone, IAEA, INDC(NDS)-0833, 2021). A site's number counts its element's sites in the structure's order.", "Spin–orbit coupling is left out, which can move the gradients at and beside Te. In our tests it moved some heavy elements' by next to nothing, and Bi's in Bi₂Se₃ by over half."], "structure": {"cell": {"a": 4.409, "b": 19.884, "c": 13.715}, "sites": [["Ag", "4a", 0, 0.0668, 0], ["Ba", "4a", 0, 0.3771, 0.2661], ["Ba", "4a", 0, 0.38, 0.8986], ["Zr", "4a", 0, 0.3091, 0.5886], ["Te", "4a", 0, 0.0009, 0.3262], ["Te", "4a", 0, 0.161, 0.5831], ["Te", "4a", 0, 0.2012, 0.9416], ["Te", "4a", 0, 0.2003, 0.231], ["Te", "4a", 0, 0.4554, 0.6134]], "relaxed_in": "r²SCAN+rVV10", "starting_structure": "a calculated one from the Alexandria database"}, "values": {"sites": {"Ag": {"Vzz_1e21_V_per_m2": -1.68, "asymmetry": 0.53}, "Ba1": {"Vzz_1e21_V_per_m2": 4.95, "asymmetry": 0.52, "Vzz_axis": "at 79° to its shortest bond (to Te)", "isotope": "137Ba", "quadrupole_coupling_size_MHz": 28.3, "highest_NQR_line_MHz": 14.8}, "Ba2": {"Vzz_1e21_V_per_m2": 6.19, "asymmetry": 0.01, "Vzz_axis": "at 72° to its shortest bond (to Te)", "isotope": "137Ba", "quadrupole_coupling_size_MHz": 35.3, "highest_NQR_line_MHz": 17.7}, "Zr": {"Vzz_1e21_V_per_m2": -5.03, "asymmetry": 0.13, "isotope": "91Zr", "quadrupole_coupling_size_MHz": 21.4, "highest_NQR_line_MHz": 6.4}, "Te1": {"Vzz_1e21_V_per_m2": 30.6, "asymmetry": 0.34}, "Te2": {"Vzz_1e21_V_per_m2": 10.9, "asymmetry": 0.08}, "Te3": {"Vzz_1e21_V_per_m2": -9.06, "asymmetry": 0.23}, "Te4": {"Vzz_1e21_V_per_m2": -13.1, "asymmetry": 0.64}, "Te5": {"Vzz_1e21_V_per_m2": -21.5, "asymmetry": 0.28}}}, "ground_state": {"method": "r²SCAN+rVV10", "program": "dft", "energy_above_hull_meV_per_atom": 67, "magnetic_order": "none"}, "notes_on_the_results": {"notes": ["At Ag, Zr, Te1, Te2, Te3, Te4 and Te5, a coarser mesh of k-points may change the gradient by up to a quarter, or by 0.04 × 10²¹ V/m² where it is small."]}, "run_times": {"this_property": ["r²SCAN+rVV10 single point with electric field gradients, 2 runs (18 atoms): 59 s (160 k-points) and 2.4 min (432 k-points) on 16 vCPUs (Intel Xeon)."]}}